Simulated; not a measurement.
{"formula": "Pd2Au", "space_group": "Immm", "property": "relaxed structure and formation energy", "method": {"name": "r²SCAN", "program": "our DFT code", "known_error": "On alloys and other crystals with few anions or none in our tests, it missed measured formation enthalpies by 0.05 eV per atom and volumes by 1.5% on average. Its competing phases and elements may have used any of our builds. Put on one zero, their energies agreed within 0.13 meV per atom in nine of ten, but about one magnetic run in fifty ended in another state."}, "notes": ["A learned potential took the relaxation's first steps, and DFT finished it. No distortion of lower symmetry was looked for, except any that an order of spins or orbitals brings, so the crystal may be unstable against one.", "The values with spin–orbit coupling rest on a further run, with no atom moved and the spins started along c. All the others leave it out. In our tests on six compounds, our DFT code and VASP differed by 0.01 eV per atom on average in the coupling's effect on the formation energy.", "The hull is built from a list of measured and predicted phases of these elements, in the same method. Most of those were relaxed by a learned potential and then loosely by DFT, which in a few left the potential's cell as it was.", "In our tests the cohesive energies of 22 transition metals missed by 0.4 eV per atom on average, and a compound carries its elements' errors in proportion.", "The states at the Fermi level are averaged over about 0.1 eV.", "The formation energy is relative to fcc Pd (ferromagnetic in r²SCAN, unlike the real metal; the moments lower that metal by about 10 meV per Pd atom) and fcc Au.", "Our list of phases has no other structure of this formula, so none was compared."], "caution": "Some of these results are doubtful; see the notes after them.", "values": {"formation_energy_eV_per_atom": -0.061, "energy_above_hull_meV_per_atom": 13, "cohesive_energy_eV_per_atom": 3.94, "band_gap_eV": 0.0, "states_at_fermi_level_per_eV_per_atom": 1.1, "unenhanced_sommerfeld_coefficient_mJ_per_K2_per_mol_of_atoms": 2.6, "density_g_per_cm3": 14.38, "volume_Å3_per_atom": 15.77, "magnetic_order": "ferromagnetic", "kind_of_order_is_decided_in_this_method": false, "net_moment_μB_per_formula_unit": 0.44, "formation_energy_with_spin_orbit_eV_per_atom": -0.073, "band_gap_with_spin_orbit_eV": 0.0, "states_at_fermi_level_with_spin_orbit_per_eV_per_atom": 1.27, "dimensions_of_bonding": 3, "is_polar": false, "nearest_neighbours_Å": {"Pd–Pd": 2.8, "Pd–Au": 2.81}, "neighbours": {"Pd": "7 Pd (4 at 2.80, 2 at 2.82 and 1 at 2.84 Å) and 5 Au (1 at 2.81 and 4 at 2.82 Å) [cuboctahedron]", "Au": "10 Pd (2 at 2.81 and 8 at 2.82 Å) and 2 Au at 2.82 Å [cuboctahedron]"}, "lowest_mixture_of_other_formulas": [{"formula": "Pd3Au", "space_group": "Pm-3m", "share_of_atoms": 0.667, "formation_energy_eV_per_atom": -0.055, "structure_is_from": "the Materials Project"}, {"formula": "PdAu", "space_group": "I4_1/amd", "share_of_atoms": 0.333, "formation_energy_eV_per_atom": -0.111, "structure_is_from": "our own calculations"}], "energy_above_that_mixture_meV_per_atom": 13}, "structure": {"cell": {"a": 2.822, "b": 3.961, "c": 8.465}, "sites": [["Pd", "4i", 0, 0, 0.3321], ["Au", "2a", 0, 0, 0]], "relaxed_in": "r²SCAN", "before_relaxation": {"source": "a calculated one from the Alexandria database", "space_group": "Immm", "cell": {"a": 2.841, "b": 4.014, "c": 8.537}, "sites": [["Pd", "4i", 0, 0, 0.3322], ["Au", "2a", 0, 0, 0]]}}, "notes_on_the_results": {"notes": ["The relaxed crystal is itself among the listed phases, one from Alexandria.", "The magnetic order is undecided, since the lowest states are too close to rank with confidence. DFT often gives a metal weak moments that the real one lacks, so this one's may not be real.", "Spin–orbit coupling's change in the states at the Fermi level is so large that it may come from a sharp peak in the density of states, and is then unreliable.", "Spin–orbit coupling takes its largest spin moment from 0.21 to 0.11 μB."]}, "run_times": {"relaxation_and_ground_state": ["The learned potential PET-MAD, first guess at the structure, which DFT may not use (3 atoms): 10 s on 4 vCPUs (Intel Xeon).", "Our DFT code, r²SCAN single point, 15 runs: from 5 s (3 atoms, 648 k-points, light settings) to 42 s (6 atoms, 512 k-points, spin-polarised, light settings) on 4 vCPUs (AMD EPYC), summing to 4.7 min.", "Our DFT code, r²SCAN relaxation (3 atoms, 960 k-points, spin-polarised, 6 steps): 24 s on 4 vCPUs (AMD EPYC).", "Our DFT code, r²SCAN relaxation, 2 runs (3 atoms, 4,608 k-points): 17 s (8 steps) and 23 s (spin-polarised, 6 steps) on 16 vCPUs (AMD EPYC).", "Our DFT code, r²SCAN single point with band energies (3 atoms, 4,608 k-points, bands at 645 k-points, spin-polarised): 13 s on 16 vCPUs (AMD EPYC).", "Our DFT code, r²SCAN single point with density of states (3 atoms, 3,087 k-points, spin-polarised): 10 s on 16 vCPUs (AMD EPYC).", "Our DFT code, r²SCAN+SOC single point with density of states (3 atoms, 3,087 k-points): 93 s on 16 vCPUs (AMD EPYC).", "Together these used 62 vCPU-minutes."]}}